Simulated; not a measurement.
{"formula": "LaZnPO", "space_group": "P4/nmm", "property": "self-trapping of a carrier as a small polaron", "of": {"carrier": "electron"}, "method": {"name": "r²SCAN supercell at one k-point, searched from several distortions in PBEsol, with the carrier's self-interaction avoided by taking its energy from an orbital of the distorted, neutral cell and its forces from a run with a twentieth of it", "program": "VASP 6.6.1, with our DFT code for the permittivities", "known_error": "In 34 cases in oxides and halides, of which only three were free holes, it agreed with measurement on whether a carrier traps itself."}, "structure": {"origin_choice": 2, "cell": {"a": 4.028, "c": 8.94}, "sites": [["La", "2c", 0.25, 0.25, 0.3608], ["Zn", "2a", 0.75, 0.25, 0], ["P", "2c", 0.25, 0.25, 0.8388], ["O", "2b", 0.75, 0.25, 0.5]], "relaxed_in": "r²SCAN", "starting_structure": "a calculated one from the Materials Project"}, "values": {"trapping_energy_eV": 0.0}, "ground_state": {"method": "r²SCAN", "program": "our DFT code", "energy_above_hull_meV_per_atom": 0, "magnetic_order": "none"}, "notes_on_the_results": {"notes": ["The supercell has 64 atoms, and its images lie 11.4 Å apart. In that cell, at one mean-value k-point, away from Γ, VASP relaxed three starting distortions with PBEsol, in which none bound the electron, and then the likeliest of them with r²SCAN. In r²SCAN, at that k-point, the undistorted cell's lowest empty orbital is 67% on Zn and 27% on La, counting only what lies within spheres about the atoms, which would miss much of it if it is s-like.", "No self-trapped electron was found. From the likeliest starting structure it spread too far to count as localised in both functionals, even when the forces that it exerts on the atoms were artificially increased. So the trapping energy is given as 0. A large polaron, wider than the cell, isn't ruled out.", "A starting distortion around a single atom was calculated for Zn and La, and for no other element. Much of the conduction-band bottom lies on La, whose 4f levels r²SCAN puts too low, so the result is less certain than usual.", "The remaining notes are on the crystal's structure and ground state.", "At its size, the gap in r²SCAN is typically 20 to 40% too narrow, by our tests, and can be under half the real one."]}, "run_times": {"this_property": ["Our DFT code, r²SCAN single point (8 atoms, 64 k-points): 7 s on 4 vCPUs (AMD EPYC).", "Our DFT code, r²SCAN DFPT Γ-point phonons, permittivity and Born charges with their ground state (8 atoms, 144 k-points, 486-point k-mesh for the density and further k-points of its own for the field's response): 33 s on 16 vCPUs (AMD EPYC)."]}}